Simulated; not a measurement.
{"formula": "Bi2TeO6", "space_group": "Cmce", "property": "band gap under pressure", "method": {"name": "r²SCAN, from cells of slightly less and more volume with the shape and atoms relaxed, at 0 K", "program": "dft", "known_error": "In our tests of r²SCAN on nine mostly stiff crystals without moments, the gap's dE/d ln V was on average 1.0 eV from the measured one and its dE/dP 7 meV per GPa, though a soft crystal's error per GPa can be many times that."}, "notes": ["The slopes leave out spin–orbit coupling, which can change them.", "The remaining notes are on the crystal's structure and ground state.", "A real form can lie above another if it is made at high pressure or temperature. DFT can also misrank two forms, as r²SCAN puts rutile above anatase, and hcp Co above bcc."], "caution": "Some of these results are doubtful; see the notes after them.", "values": {"gap_slope_with_pressure_meV_per_GPa": 30.5, "gap_slope_with_log_volume_eV": -3.54, "least_direct_gap_slope_with_log_volume_eV": -3.81, "hydrostatic_bulk_modulus_GPa": 116}, "structure": {"cell": {"a": 5.387, "b": 16.665, "c": 5.386}, "sites": [["Bi", "8f", 0, 0.1729, 0.4869], ["Te", "4a", 0, 0, 0], ["O", "8e", 0.25, 0.2483, 0.25], ["O", "8e", 0.25, 0.4721, 0.25], ["O", "8f", 0, 0.1094, 0.0778]], "relaxed_in": "r²SCAN", "starting_structure": "a calculated one from the Materials Project"}, "ground_state": {"method": "r²SCAN", "program": "dft", "energy_above_hull_meV_per_atom": 8, "band_gap_eV": 2.04, "band_gap_with_spin_orbit_eV": 2.03, "magnetic_order": "none"}, "notes_on_the_results": {"notes": ["With 2% less and more volume (steps of 0.02 in ln V), and the shape and atoms relaxed, the pressure changes by +2.43 and −2.22 GPa, which is a bulk modulus of 116 GPa. Each 1% of volume changes a by 0.26%, b by 0.60% and c by 0.13%.", "The r²SCAN gap changes by +72 meV when squeezed and by −70 meV when stretched, so dE/d ln V is −3.54 eV and dE/dP is 30.5 meV per GPa.", "The least direct gap changes by +78 meV when squeezed and by −75 meV when stretched, so its dE/d ln V is −3.81 eV and its dE/dP is 32.8 meV per GPa.", "A small strain leads to a lower energy, so the structure may be unstable, and these results are for it with its symmetry kept.", "The remaining notes are on the crystal's structure and ground state.", "The crystal lies 8 meV per atom above another structure of this formula, one from our own calculations in space group P2_1/c.", "Without spin–orbit coupling, a wide gap in r²SCAN of an oxide of Bi is typically within about 10% of the measured edge of absorption."]}, "run_times": {"this_property": ["r²SCAN relaxation in a fixed cell, 6 runs (18 atoms, 200 k-points): from 30 s (3 steps) to 76 s (7 steps) on 16 vCPUs, summing to 4.9 min.", "r²SCAN single point with band energies, 3 runs (18 atoms, 36 k-points, bands at 35 k-points): 16 to 19 s each on 4 vCPUs, summing to 51 s.", "Together these used 82 vCPU-minutes."]}}